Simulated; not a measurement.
{"formula": "RbKHF", "space_group": "R3m", "property": "effective masses", "method": {"name": "r²SCAN without spin–orbit coupling or phonons, as the bare bands' conductivity masses, averaged over each edge's carriers at 300 K", "program": "The DFT code and BoltzTraP2 26.3.1", "known_error": "We have no test on bands as narrow as its holes', whose masses depend strongly on the functional, and whose real carriers often hop as small polarons, while in our tests the electrons' masses of 12 semiconductors were 8% off HSE06's."}, "notes": ["A carrier's mass is the harmonic mean over directions.", "The distance to the next band is the least at one k-point, among the states within 0.1 eV of the edge.", "Values are capped at 50 mₑ. A heavier mass is only rough, and the interpolation's noise can make it far too light.", "Coordinates of k are in the reciprocal axes of the conventional cell.", "The remaining notes are on the crystal's structure and ground state.", "The gap in r²SCAN is typically 20 to 30% too narrow, by our tests."], "structure": {"cell": {"a": 3.974, "c": 19.558}, "sites": [["Rb", "3a", 0, 0, 0], ["K", "3a", 0, 0, 0.4913], ["H", "3a", 0, 0, 0.2406], ["F", "3a", 0, 0, 0.7498]], "relaxed_in": "r²SCAN", "starting_structure": "a calculated one from the Alexandria database"}, "values": {"electron_mass_mₑ": 0.56, "electron_masses_by_direction_mₑ": {"in the ab plane": 0.57, "along c": 0.54}, "electron_density_of_states_mass_mₑ": 0.55, "effective_density_of_conduction_states_at_300_K_per_cm3": 1e+19, "conduction_bottom_at": "zone-boundary point k = (0, 0, 1.5)", "distance_to_the_next_conduction_band_eV": 2.6, "hole_mass_mₑ": 5.5, "hole_masses_by_direction_mₑ": {"in the ab plane": 3.7, "along c": "over 50"}, "hole_density_of_states_mass_mₑ": 13, "effective_density_of_valence_states_at_300_K_per_cm3": 1.2e+21, "valence_top_at": "near k = (0.34, 0.34, 0)", "distance_to_the_next_valence_band_eV": "over 3"}, "ground_state": {"method": "r²SCAN", "program": "dft", "energy_above_hull_meV_per_atom": 15, "magnetic_order": "none"}, "notes_on_the_results": {"notes": ["Holes, whose edge lies at a point near k = (0.34, 0.34, 0): 3.66 mₑ in the ab plane and 290 along c, with a harmonic mean of 5.46. Their density-of-states mass, with all bands and valleys, is 13.4 mₑ. At the edge's own wavevector, the next band lies 3.10 eV lower. Among the states within 0.1 eV of the edge, that vertical distance falls to about 3.01 eV."]}, "run_times": {"this_property": ["r²SCAN single point with band energies, 6 runs (4 atoms, 108 k-points): from 5 s (bands at 1 k-point) to 15 s (bands at 320 k-points) on 4 vCPUs (Intel Xeon), summing to 66 s.", "BoltzTraP2, band interpolation and Boltzmann transport (4 atoms, 2 bands, 364 irreducible k-points): 6 s on 4 vCPUs (AMD EPYC).", "Together these used 4.8 vCPU-minutes."]}}